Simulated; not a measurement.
{"formula": "Rb2Hg2Te2S", "space_group": "C2/m", "property": "Bader charges", "method": {"name": "r²SCAN+rVV10, with Bader's analysis of the density", "program": "our DFT code", "known_error": "In our tests on over 100 crystals, our DFT code's and VASP's mean charges of an element differed by 0.01 e in the median, and by about 0.3 e at most, in perchlorates, where our DFT code's match a calculation with all the electrons."}, "notes": ["A Bader charge is not an oxidation state: in a salt it's usually smaller, and in an alloy it also counts how the atoms share the space.", "Our own script averages the atoms' charges, and gives any maximum of the density on a bond between two like atoms of a non-metal or metalloid to those atoms.", "The values leave out spin–orbit coupling.", "The remaining notes are on the crystal's structure and ground state.", "Without spin–orbit coupling, a narrow gap in r²SCAN+rVV10 of a compound of Sb, Te, Hg or Tl can be too wide as well as too narrow."], "values": {"mean_charges_e": {"Rb": 0.81, "Hg": 0.25, "Te": -0.56, "S": -1.0}, "mean_basin_volumes_Å3": {"Rb": 29.8, "Hg": 28.2, "Te": 47.4, "S": 31.8}}, "structure": {"cell": {"a": 14.62, "b": 4.614, "c": 8.558, "beta": 122.78}, "sites": [["Rb", "4i", 0.4491, 0, 0.6984], ["Hg", "4i", 0.1963, 0, 0.1013], ["Te", "4i", 0.1787, 0, 0.7218], ["S", "2a", 0, 0, 0]], "relaxed_in": "r²SCAN+rVV10", "starting_structure": "a calculated one from the Alexandria database"}, "ground_state": {"method": "r²SCAN+rVV10", "program": "our DFT code", "energy_above_hull_meV_per_atom": 26, "magnetic_order": "none"}, "run_times": {"this_property": ["Our DFT code, r²SCAN+rVV10 single point with Bader charges (7 atoms, 189 k-points): 36 s on 4 vCPUs (Intel Xeon)."]}}